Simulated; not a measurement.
{"series": "Wurtzites with 8 La on cation sites, in a cell of 48 formula units, as a film at -3% strain", "what_changes": "the host", "about": "These values are gathered from the members' own records, and the series may have further members that aren't given here. A pair of members is compared in the methods that have both. The methods disagree on it if two put it in opposite orders, each by more than any stated margin, and it's otherwise too close to tell if one is within that margin. Signs are counted likewise. A percentage is null where the mean size is within the margin. Agreement between methods doesn't show that they're right.", "quantities": [{"quantity": "the wurtzite phase's gap, in eV", "methods_and_checks": ["DFT, from structures that the learned potential PET-MAD proposed. Each semilocal functional has its own relaxations, and any other method is a single point on those of r²SCAN+rVV10. A film is a bulk cell, strained from its own composition's stress-free wurtzite phase. The gap counts a defect's level. The nearest checks against measurements follow. The HSE06 gap, against AlScN, AlBN, AlYN and ZnMgO films: 12% off on 13 values (mark 10%); the changes are 39% off; 7 of 8 go the right way. This missed our marks."], "members": [{"member": "AlN", "r²SCAN+rVV10": 2.81, "r²SCAN": 2.83, "PBEsol": 2.24, "LDA": 2.33, "HSE06": 3.62}, {"member": "GaN", "r²SCAN+rVV10": 1.64, "r²SCAN": 1.65, "PBEsol": 1.2, "LDA": 1.34, "HSE06": 2.52}, {"member": "Al0.75Sc0.25N", "r²SCAN+rVV10": 2.52, "r²SCAN": 2.55, "PBEsol": 2.09, "LDA": 2.12, "HSE06": 3.3}, {"member": "Al0.67Sc0.33N", "r²SCAN+rVV10": 2.48, "r²SCAN": 2.53, "PBEsol": 2.1, "LDA": 2.07, "HSE06": 3.25}], "agreement": {"margin": 0.03, "all methods": {"on_each_member's_sign": {"agree": 4, "disagree": 0}, "on_each_pair's_order": {"agree": 5, "disagree": 0, "too_close_to_tell": 1}}, "r²SCAN against r²SCAN+rVV10": {"on_each_member's_sign": {"agree": 4, "disagree": 0}, "on_each_pair's_order": {"agree": 5, "disagree": 0, "too_close_to_tell": 1}, "mean_difference": 0.0275, "mean_absolute_difference_as_percent_of_the_mean_size": 1.2, "mean_absolute_difference_in_changes_between_members_as_percent_of_their_mean_size": 3.7}, "PBEsol against r²SCAN+rVV10": {"on_each_member's_sign": {"agree": 4, "disagree": 0}, "on_each_pair's_order": {"agree": 5, "disagree": 0, "too_close_to_tell": 1}, "mean_difference": -0.455, "mean_absolute_difference_as_percent_of_the_mean_size": 19.3, "mean_absolute_difference_in_changes_between_members_as_percent_of_their_mean_size": 16.3}, "LDA against r²SCAN+rVV10": {"on_each_member's_sign": {"agree": 4, "disagree": 0}, "on_each_pair's_order": {"agree": 6, "disagree": 0}, "mean_difference": -0.397, "mean_absolute_difference_as_percent_of_the_mean_size": 16.8, "mean_absolute_difference_in_changes_between_members_as_percent_of_their_mean_size": 15.5}, "HSE06 against r²SCAN+rVV10": {"on_each_member's_sign": {"agree": 4, "disagree": 0}, "on_each_pair's_order": {"agree": 6, "disagree": 0}, "mean_difference": 0.81, "mean_absolute_difference_as_percent_of_the_mean_size": 34.3, "mean_absolute_difference_in_changes_between_members_as_percent_of_their_mean_size": 10.1}}}, {"quantity": "the barrier to uniform reversal by the layered hexagonal structure, in meV per formula unit", "methods_and_checks": ["DFT, from structures that the learned potential PET-MAD proposed. Each semilocal functional has its own relaxations, and any other method is a single point on those of r²SCAN+rVV10. A film is a bulk cell, strained from its own composition's stress-free wurtzite phase. A barrier is its top over the starting state, so it leaves out the larger climb from any lower structure on the way. Barriers have no measured values. The nearest checks against measurements follow, for r²SCAN+rVV10. The steepest slope of a uniform reversal's energy against its polarisation, in stress-free cells, against alloy films' coercive fields: 4.0 times as large on 9 values (mark 50%). This missed our marks. In clamped AlScN it's 6 times. Films switch by nuclei and moving walls. That slope's relative changes, against those of coercive fields: the changes are 39% off; 12 of 14 go the right way. This met our marks."], "members": [{"member": "AlN", "r²SCAN+rVV10": 498.7, "r²SCAN": 482.9, "PBEsol": 480.4, "LDA": 499.5, "HSE06": 491.8}, {"member": "GaN", "r²SCAN+rVV10": 467.5, "r²SCAN": 439.6, "PBEsol": 441.0, "LDA": 467.0, "HSE06": 447.1}, {"member": "Al0.75Sc0.25N", "r²SCAN+rVV10": 413.2, "r²SCAN": 388.8, "PBEsol": 390.6, "LDA": 403.1, "HSE06": 405.9}, {"member": "Al0.67Sc0.33N", "r²SCAN+rVV10": 379.0, "r²SCAN": 375.3, "PBEsol": 347.5, "LDA": 351.7, "HSE06": 380.5}], "agreement": {"margin": 2.0, "all methods": {"on_each_member's_sign": {"agree": 4, "disagree": 0}, "on_each_pair's_order": {"agree": 6, "disagree": 0}}, "r²SCAN against r²SCAN+rVV10": {"on_each_member's_sign": {"agree": 4, "disagree": 0}, "on_each_pair's_order": {"agree": 6, "disagree": 0}, "mean_difference": -17.9, "mean_absolute_difference_as_percent_of_the_mean_size": 4.1, "mean_absolute_difference_in_changes_between_members_as_percent_of_their_mean_size": 19.6}, "PBEsol against r²SCAN+rVV10": {"on_each_member's_sign": {"agree": 4, "disagree": 0}, "on_each_pair's_order": {"agree": 6, "disagree": 0}, "mean_difference": -24.7, "mean_absolute_difference_as_percent_of_the_mean_size": 5.6, "mean_absolute_difference_in_changes_between_members_as_percent_of_their_mean_size": 10.5}, "LDA against r²SCAN+rVV10": {"on_each_member's_sign": {"agree": 4, "disagree": 0}, "on_each_pair's_order": {"agree": 6, "disagree": 0}, "mean_difference": -9.27, "mean_absolute_difference_as_percent_of_the_mean_size": 2.2, "mean_absolute_difference_in_changes_between_members_as_percent_of_their_mean_size": 22.7}, "HSE06 against r²SCAN+rVV10": {"on_each_member's_sign": {"agree": 4, "disagree": 0}, "on_each_pair's_order": {"agree": 6, "disagree": 0}, "mean_difference": -8.27, "mean_absolute_difference_as_percent_of_the_mean_size": 2.1, "mean_absolute_difference_in_changes_between_members_as_percent_of_their_mean_size": 16.0}}}, {"quantity": "the barrier on the lowest free path found, in meV per formula unit", "methods_and_checks": ["DFT, from structures that the learned potential PET-MAD proposed. Each semilocal functional has its own relaxations, and any other method is a single point on those of r²SCAN+rVV10. A film is a bulk cell, strained from its own composition's stress-free wurtzite phase. A barrier is its top over the starting state, so it leaves out the larger climb from any lower structure on the way. On a free path the rows of atoms needn't reverse in step, so its barrier depends on the cell's size. The main method is r²SCAN+rVV10. The other methods have only the saddle that is highest in the main one. Barriers have no measured values. The nearest checks against measurements follow, for r²SCAN+rVV10. The steepest slope of a uniform reversal's energy against its polarisation, in stress-free cells, against alloy films' coercive fields: 4.0 times as large on 9 values (mark 50%). This missed our marks. In clamped AlScN it's 6 times. Films switch by nuclei and moving walls. That slope's relative changes, against those of coercive fields: the changes are 39% off; 12 of 14 go the right way. This met our marks."], "members": [{"member": "AlN", "r²SCAN+rVV10": 52.5, "r²SCAN": 49.2, "PBEsol": 52.1, "LDA": 53.9, "HSE06": 49.6}, {"member": "GaN", "r²SCAN+rVV10": 74.1, "r²SCAN": 70.3, "PBEsol": 69.2, "LDA": 73.4, "HSE06": 70.1}, {"member": "Al0.75Sc0.25N", "note": "Its own record lists a doubt. In PET-MAD the free path passes through a structure 34 meV per formula unit below both polar states. The barrier that is given counts from the start, and the climb out of that structure is larger. On the free path HSE06 has only a point at the r²SCAN+rVV10 top, and is much lower there. Its own top may lie elsewhere on that path and be higher. The free path's top lies at 0.49 eV a cell in PET-MAD and 0.86 in r²SCAN+rVV10, where an atom has moved 0.12 Å from the path. So the search is a poor guide here, and it wasn't tested that this saddle still joins the two states.", "r²SCAN+rVV10": 17.8, "r²SCAN": 13.8, "PBEsol": 18.0, "LDA": 19.8, "HSE06": 11.5}, {"member": "Al0.67Sc0.33N", "r²SCAN+rVV10": 40.3, "r²SCAN": 36.9, "PBEsol": 37.6, "LDA": 39.1, "HSE06": 35.7}], "agreement": {"margin": 2.0, "all methods": {"on_each_member's_sign": {"agree": 4, "disagree": 0}, "on_each_pair's_order": {"agree": 6, "disagree": 0}}, "r²SCAN against r²SCAN+rVV10": {"on_each_member's_sign": {"agree": 4, "disagree": 0}, "on_each_pair's_order": {"agree": 6, "disagree": 0}, "mean_difference": -3.62, "mean_absolute_difference_as_percent_of_the_mean_size": 7.9, "mean_absolute_difference_in_changes_between_members_as_percent_of_their_mean_size": 1.4}, "PBEsol against r²SCAN+rVV10": {"on_each_member's_sign": {"agree": 4, "disagree": 0}, "on_each_pair's_order": {"agree": 6, "disagree": 0}, "mean_difference": -1.95, "mean_absolute_difference_as_percent_of_the_mean_size": 4.4, "mean_absolute_difference_in_changes_between_members_as_percent_of_their_mean_size": 9.7}, "LDA against r²SCAN+rVV10": {"on_each_member's_sign": {"agree": 4, "disagree": 0}, "on_each_pair's_order": {"agree": 6, "disagree": 0}, "mean_difference": 0.375, "mean_absolute_difference_as_percent_of_the_mean_size": 2.9, "mean_absolute_difference_in_changes_between_members_as_percent_of_their_mean_size": 6.5}, "HSE06 against r²SCAN+rVV10": {"on_each_member's_sign": {"agree": 4, "disagree": 0}, "on_each_pair's_order": {"agree": 6, "disagree": 0}, "mean_difference": -4.45, "mean_absolute_difference_as_percent_of_the_mean_size": 9.6, "mean_absolute_difference_in_changes_between_members_as_percent_of_their_mean_size": 6.0}}}, {"quantity": "the polarisation that reverses by the layered hexagonal structure, in μC/cm²", "methods_and_checks": ["DFT, from structures that the learned potential PET-MAD proposed. Each semilocal functional has its own relaxations, and any other method is a single point on those of r²SCAN+rVV10. A film is a bulk cell, strained from its own composition's stress-free wurtzite phase. The nearest checks against measurements follow, for r²SCAN+rVV10. The polarisation, against the remanent one of AlScN, AlBN, AlYN, AlGdN, GaScN and ZnMgO films: 7% off on 15 values (mark 10%); the changes are 37% off; 6 of 6 go the right way. This met our marks."], "members": [{"member": "AlN", "r²SCAN+rVV10": 136.1, "r²SCAN": 135.4, "PBEsol": 135.6, "LDA": 138.1}, {"member": "GaN", "r²SCAN+rVV10": 133.6, "r²SCAN": 132.5, "PBEsol": 133.2, "LDA": 136.3}, {"member": "Al0.75Sc0.25N", "r²SCAN+rVV10": 120.2, "r²SCAN": 119.7, "PBEsol": 119.3, "LDA": 121.2}, {"member": "Al0.67Sc0.33N", "r²SCAN+rVV10": 112.7, "r²SCAN": 112.5, "PBEsol": 111.8, "LDA": 113.4}], "agreement": {"margin": 0.3, "all methods": {"on_each_member's_sign": {"agree": 4, "disagree": 0}, "on_each_pair's_order": {"agree": 6, "disagree": 0}}, "r²SCAN against r²SCAN+rVV10": {"on_each_member's_sign": {"agree": 4, "disagree": 0}, "on_each_pair's_order": {"agree": 6, "disagree": 0}, "mean_difference": -0.625, "mean_absolute_difference_as_percent_of_the_mean_size": 0.5, "mean_absolute_difference_in_changes_between_members_as_percent_of_their_mean_size": 3.5}, "PBEsol against r²SCAN+rVV10": {"on_each_member's_sign": {"agree": 4, "disagree": 0}, "on_each_pair's_order": {"agree": 6, "disagree": 0}, "mean_difference": -0.675, "mean_absolute_difference_as_percent_of_the_mean_size": 0.5, "mean_absolute_difference_in_changes_between_members_as_percent_of_their_mean_size": 2.3}, "LDA against r²SCAN+rVV10": {"on_each_member's_sign": {"agree": 4, "disagree": 0}, "on_each_pair's_order": {"agree": 6, "disagree": 0}, "mean_difference": 1.6, "mean_absolute_difference_as_percent_of_the_mean_size": 1.3, "mean_absolute_difference_in_changes_between_members_as_percent_of_their_mean_size": 8.4}}}]}